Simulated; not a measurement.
{"material": "Two layers of CdI₂-type PbCl₂, parallel", "series": ["One layer on CdI₂-type PbCl₂, parallel, on a common lattice: the upper layer changes", "CdI₂-type PbCl₂ on one layer, parallel, on a common lattice: the lower layer changes", "Bilayers of one compound, octahedral (T), with a centre of inversion: the compound changes"], "method": "Plane-wave PAW DFT in VASP, with static nuclei and a dipole correction, for a free-standing stack. It's relaxed in r²SCAN+rVV10 at 380 eV and 9×9 k-points, and again in each of rev-vdW-DF2, optB86b-vdW and LDA, on that method's own lattice. The lattice is the lone layer's. HSE06-D3(BJ) gives single points on the r²SCAN+rVV10 structures, at 350 eV and 6×6 k-points. Levels are generalised Kohn–Sham ones, on the mesh and the lines of symmetry, or for HSE06 on its mesh and at the main method's edges and valleys. Spin–orbit coupling is left out unless it's named, and starts with spin were tried in r²SCAN+rVV10. Each layer's type of structure is assumed, and it may never have been made in that form. The whole upper layer is shifted along the cell's long diagonal, and at each shift only its mean place in the plane is held. Each stacking keeps its symmetry, which in the hollows is threefold. Barriers and stresses are read from a Fourier series through those energies and slopes. Real bilayers switch by moving their walls, so the barrier gives no coercive field. The FFT grids are set by hand, so that compared runs share them, and VASP warns wherever one is under its accurate size.", "definitions": "In the eclipsed stacking the facing anions lie over each other, and the hollow ones are a third and two thirds of the cell's long diagonal from it. A stacking's letters are its planes' sites from the bottom, with capitals for the anions and a space between layers. Two layers are parallel if the sites run the same way from the first plane of each to its second. The binding energy is against the layers alone on the same lattice, per area of one interface, and a spacing is between the facing planes of atoms.", "known_errors": ["Against measurements, r²SCAN+rVV10's mean absolute error, as a share of their mean, is 16% for the steps of BN's and four dichalcogenides' parallel stacks of 2 to 6 layers (chiefly Wang et al., arXiv:2108.07659, and Cao et al., arXiv:2407.20303; 14 values, mostly too low; 18% in changes between like cases, with 13 of 16 the right way; mark met); 2.8% for a BN bilayer's steps up to 1.7 GPa (arXiv:2609.30491; 5 values, mostly too high; 13% in changes between like cases, with 10 of 10 the right way; mark met); 6% for the splittings at K between the layers of WSe₂ (2 values; 36% in changes between like cases, with 1 of 1 the right way; mark met); 7% for bilayers' shear modes (10 values, mostly too low; 29% in changes between like cases, with 4 of 4 the right way; mark met); 6% for their breathing modes (7 values, mostly too low; 48% in changes between like cases, with 5 of 5 the right way; mark met); 51% for a shear wall's width in WS₂ (Weston et al., arXiv:1911.12664, who don't define it; 1 value, too high; mark missed); 0.3% for hexagonal layers' lattice constants, against their bulk crystals' (11 values, mostly too high; 2.2% in changes between like cases, with 53 of 53 the right way; mark met); 1.6% for the distances between layers' middles, against their bulk crystals' (13 values, mostly too high; 3.4% in changes between like cases, with 67 of 67 the right way; mark met). The marks are our own, and were set beforehand.", "Barriers and binding energies weren't checked against measurements. In an early sample of these bilayers, the bridge's energy differs from the RPA's by 6% (40 cases, and 30% at worst) in r²SCAN+rVV10, and by 77% (40 cases, mostly above, and 124% at worst) in HSE06-D3(BJ). Neither the RPA nor HSE06-D3(BJ) has its own spacings, on which that energy depends steeply.", "The LDA has no long-range dispersion. Its binding energies in an early sample of bilayers differ from r²SCAN+rVV10's by 34% (144 cases, mostly below, and 50% at worst).", "In an early sample, Quantum ESPRESSO differs from VASP by 7% (47 cases, mostly below, and at worst −9.9 against +1.9 mV) in the step, and 11% (56 cases, mostly below, and 18% at worst) in the bridge's energy. Each such percentage is the sum of the differences' sizes over the sum of the values'. A later case can differ by more than the sample's worst.", "A Janus layer's own step differs between the codes through Quantum ESPRESSO's potentials, which were made for PBE. In one MoSSe layer its step is 11% under VASP's with PseudoDojo's and 5% over with SG15's, while harder potentials move VASP's by under 2%.", "Band edges and gaps weren't checked against measurements. These methods' gaps, HSE06's included, are usually under a free layer's quasiparticle gap."], "layers_from_the_bottom": [{"layer": "CdI₂-type PbCl₂", "structure": "octahedral (T)", "r²SCAN+rVV10": {"own_lattice_constant_A": 4.302, "strain_percent": 0.0, "size_of_its_own_step_V": 0.0}}], "symmetry": "The pair has a centre of inversion at every shift, so no stacking has a dipole, and it isn't a sliding ferroelectric.", "lattice_constant_A": {"r²SCAN+rVV10": 4.302, "rev-vdW-DF2": 4.307, "optB86b-vdW": 4.286, "LDA": 4.221}, "binding_energy_in_the_lower_hollow_meV_per_A2": {"r²SCAN+rVV10": 11.47, "LDA": 8.62}, "stackings": {"first hollow": {"sites": "AbC AbC", "spacing_A": {"r²SCAN+rVV10": 2.747, "rev-vdW-DF2": 2.718, "optB86b-vdW": 2.713, "LDA": 2.559}, "upward_force_left_on_the_upper_layer_eV_per_A_per_cell": {"HSE06-D3(BJ)": -0.03}, "shear_mode_of_rigid_layers_per_cm": {"r²SCAN+rVV10": 15.8, "rev-vdW-DF2": 16.1, "optB86b-vdW": 16.6, "LDA": 17.4}, "breathing_mode_of_rigid_layers_per_cm": {"r²SCAN+rVV10": 24.8, "rev-vdW-DF2": 24.6, "optB86b-vdW": 25.4, "LDA": 26.7}, "gap_eV": {"r²SCAN+rVV10": 3.296, "rev-vdW-DF2": 2.854, "rev-vdW-DF2 with spin–orbit coupling": 2.485, "optB86b-vdW": 2.919, "LDA": 2.585, "HSE06": 3.873}, "valence_and_conduction_edges_against_the_vacuum_above_eV": {"r²SCAN+rVV10": [-7.497, -4.202], "rev-vdW-DF2": [-7.419, -4.564], "rev-vdW-DF2 with spin–orbit coupling": [-7.405, -4.92], "optB86b-vdW": [-7.383, -4.464], "LDA": [-7.192, -4.606], "HSE06": [-7.895, -4.022]}, "their_places": {"r²SCAN+rVV10": ["K, with 50% and 50% on the layers from the bottom", "Γ, with 50% and 50% on the layers from the bottom"], "rev-vdW-DF2 with spin–orbit coupling": ["K, with 50% and 50% on the layers from the bottom", "Γ, with 50% and 50% on the layers from the bottom"], "HSE06": ["K, with 50% and 50% on the layers from the bottom", "Γ, with 50% and 50% on the layers from the bottom"]}}, "second hollow": {"sites": "AbC BcA", "energy_over_the_first_hollow_meV_per_cell": {"r²SCAN+rVV10": -28.33, "rev-vdW-DF2": -14.39, "optB86b-vdW": -13.38, "LDA": -24.88, "HSE06-D3(BJ)": -20.87}, "spacing_A": {"r²SCAN+rVV10": 2.618, "rev-vdW-DF2": 2.665, "optB86b-vdW": 2.669, "LDA": 2.458}, "upward_force_left_on_the_upper_layer_eV_per_A_per_cell": {"HSE06-D3(BJ)": -0.012}, "shear_mode_of_rigid_layers_per_cm": {"r²SCAN+rVV10": 21.4, "rev-vdW-DF2": 18.8, "optB86b-vdW": 18.9, "LDA": 22.7}, "breathing_mode_of_rigid_layers_per_cm": {"r²SCAN+rVV10": 27.4, "rev-vdW-DF2": 25.7, "optB86b-vdW": 26.2, "LDA": 28.7}, "gap_eV": {"r²SCAN+rVV10": 3.457, "rev-vdW-DF2": 3.002, "rev-vdW-DF2 with spin–orbit coupling": 2.622, "optB86b-vdW": 3.06, "LDA": 2.78, "HSE06": 4.032}, "valence_and_conduction_edges_against_the_vacuum_above_eV": {"r²SCAN+rVV10": [-7.555, -4.098], "rev-vdW-DF2": [-7.478, -4.476], "rev-vdW-DF2 with spin–orbit coupling": [-7.464, -4.842], "optB86b-vdW": [-7.442, -4.382], "LDA": [-7.263, -4.483], "HSE06": [-7.958, -3.926]}, "their_places": {"r²SCAN+rVV10": ["0.88 of the way from Γ to K, with 50% and 50% on the layers from the bottom", "Γ, with 50% and 50% on the layers from the bottom"], "rev-vdW-DF2 with spin–orbit coupling": ["0.88 of the way from Γ to K, with 50% and 50% on the layers from the bottom", "Γ, with 50% and 50% on the layers from the bottom"], "HSE06": ["0.88 of the way from Γ to K, with 50% and 50% on the layers from the bottom", "Γ, with 50% and 50% on the layers from the bottom"]}}, "bridge": {"sites": "midway between the hollows", "energy_over_the_first_hollow_meV_per_cell": {"r²SCAN+rVV10": 14.06, "LDA": 15.87, "HSE06-D3(BJ)": 21.69}, "spacing_A": {"r²SCAN+rVV10": 2.921, "LDA": 2.762}, "upward_force_left_on_the_upper_layer_eV_per_A_per_cell": {"HSE06-D3(BJ)": -0.028}}, "eclipsed": {"sites": "AbC CaB", "energy_over_the_first_hollow_meV_per_cell": {"r²SCAN+rVV10": 77.26, "rev-vdW-DF2": 79.96, "optB86b-vdW": 90.15, "LDA": 65.96, "HSE06-D3(BJ)": 105.0}, "spacing_A": {"r²SCAN+rVV10": 3.678, "rev-vdW-DF2": 3.648, "optB86b-vdW": 3.617, "LDA": 3.506}, "upward_force_left_on_the_upper_layer_eV_per_A_per_cell": {"HSE06-D3(BJ)": -0.03}}}, "sliding_between_the_hollows": {"methods_agree_on_the_lower_hollow": "yes", "barrier_from_the_lower_hollow_meV_per_cell": {"r²SCAN+rVV10": 43.58, "LDA": 41.66}, "barrier_from_the_lower_hollow_meV_per_A2": {"r²SCAN+rVV10": 2.719, "LDA": 2.7}, "barrier_from_the_higher_hollow_meV_per_cell": {"r²SCAN+rVV10": 15.25, "LDA": 16.78}, "largest_shear_stress_out_of_the_lower_hollow_MPa": {"r²SCAN+rVV10": 518.0, "rev-vdW-DF2": 399.0, "optB86b-vdW": 413.0, "LDA": 542.0}}, "r²SCAN+rVV10_along_the_long_diagonal": {"shift_from_the_eclipsed_stacking_A": [0.0, 1.242, 2.484, 3.104, 3.725, 4.346, 4.967, 6.209], "energy_meV_per_cell": [77.26, 55.15, 0.0, 11.14, 14.06, -4.79, -28.33, 52.25], "spacing_A": [3.678, 3.351, 2.747, 2.863, 2.921, 2.784, 2.618, 3.331]}, "second_code": {"method": "rev-vdW-DF2 in Quantum ESPRESSO, with PseudoDojo's norm-conserving potentials at 90 Ry, on VASP's structures", "bridge's_energy_over_the_first_hollow_meV_per_cell": {"VASP": 18.02, "Quantum ESPRESSO": 17.46}, "first_hollow's_step_mV": {"VASP": 0.0, "Quantum ESPRESSO": 0.0}}, "r²SCAN+rVV10_structure_in_the_second_hollow": {"cell_A": [[3.7253, -2.1508, 0.0], [3.7253, 2.1508, 0.0], [0.0, 0.0, 24.0]], "fractional_positions": {"Cl": "0.0000 0.0000 0.3200; 0.6667 0.6667 0.4455; 0.3333 0.3333 0.5545; 0.0000 0.0000 0.6800", "Pb": "0.3333 0.3333 0.3831; 0.6667 0.6667 0.6169"}}, "run_times": ["rev-vdW-DF2 single point in Quantum ESPRESSO, 3 runs (6 atoms): 141 to 160 s each on 16 vCPUs (AMD EPYC)."]}